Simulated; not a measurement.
{"formula": "Ca3SeS2", "space_group": "P-3m1", "property": "self-trapping of a carrier as a small polaron", "of": {"carrier": "hole"}, "method": {"name": "r²SCAN supercell at one k-point, searched from several distortions in PBEsol, with the carrier's self-interaction avoided by taking its energy from an orbital of the distorted, neutral cell and its forces from a run with a twentieth of it, and corrected for the cell's size", "program": "VASP 6.6.1, with our DFT code for the permittivities, and pydefect 0.10.1 for the correction", "known_error": "In 34 cases in oxides and halides, of which only three were free holes, it agreed with measurement on whether a carrier traps itself."}, "notes": ["A starting distortion around a single atom was calculated for Se and S, and for no other element.", "The remaining notes are on the crystal's structure and ground state.", "The gap in r²SCAN is typically 20 to 30% too narrow, by our tests."], "caution": "Some of these results are doubtful; see the notes after them.", "values": {"trapping_energy_eV": 0.0}, "structure": {"cell": {"a": 4.083, "c": 10.008}, "sites": [["Ca", "1a", 0, 0, 0], ["Ca", "2d", "1/3", "2/3", 0.3255], ["Se", "1b", 0, 0, 0.5], ["S", "2d", "1/3", "2/3", 0.8372]], "relaxed_in": "r²SCAN", "starting_structure": "a calculated one from the Open Quantum Materials Database"}, "ground_state": {"method": "r²SCAN", "program": "our DFT code", "energy_above_hull_meV_per_atom": 7, "magnetic_order": "none"}, "notes_on_the_results": {"notes": ["The supercell has 54 atoms, and its images lie 12.2 Å apart. In that cell, at one mean-value k-point, away from Γ, VASP relaxed four starting distortions with PBEsol, and then with r²SCAN the lowest that stayed localised and the likeliest that didn't. In r²SCAN, at that k-point, the undistorted cell's highest filled orbital is 71% on Se, 22% on S and 7% on Ca, counting only what lies within spheres about the atoms.", "No self-trapped hole was found. Held on a pair of Se that were 4.08 Å apart, it costs 0.06 eV more than a free hole at the valence-band top, and is on the verge of spreading out. So the trapping energy is given as 0, though that cost is within this method's error. A large polaron, wider than the cell, isn't ruled out."]}, "run_times": {"this_property": ["Our DFT code, r²SCAN single point (6 atoms, 72 k-points): 5 s on 4 vCPUs (Intel Xeon).", "Our DFT code, r²SCAN DFPT Γ-point phonons, permittivity and Born charges with their ground state (6 atoms, 72 k-points, further k-points of its own for the field's response): 41 s on 4 vCPUs (Intel Xeon).", "pydefect, finite-size charge corrections, 6 runs: 2 s each on 4 vCPUs (Intel Xeon), summing to 12 s."]}}